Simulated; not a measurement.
{"formula": "Rb2NaVCl6", "space_group": "Fm-3m", "property": "magnetic ground state among collinear orders", "method": {"name": "r²SCAN+U+rVV10 (U = 1 eV on V)", "program": "dft", "known_error": "On oxides and halides with a U in our tests, it told rightly whether a magnet has a net moment or is an antiferromagnet in 158 of 184, missed measured ordered moments by 0.3 μB on average, and gave an order to 10 of 11 that really have none. Its competing phases and elements may have used any of our builds. Put on one zero, their energies agreed within 0.13 meV per atom in nine of ten, but about one magnetic run in fifty ended in another state."}, "notes": ["The moments are spins alone, and a site's is that within a sphere whose radius is about 0.4 of its atom's shortest bond.", "In our tests on five chlorides and bromides, the gap in r²SCAN with a U was up to 1.5 eV too narrow."], "caution": "Some of these results are doubtful; see the notes after them.", "structure": {"cell": {"a": 10.108}, "sites": [["Rb", "8c", 0.25, 0.25, 0.25], ["Na", "4a", 0, 0, 0], ["V", "4b", 0.5, 0.5, 0.5], ["Cl", "24e", 0.2642, 0, 0]], "relaxed_in": "r²SCAN+U+rVV10 (U = 1 eV on V)", "starting_structure": "a calculated one from the Materials Project"}, "values": {"magnetic_order": "ferromagnetic", "kind_of_order_is_decided_in_this_method": false, "net_moment_μB_per_formula_unit": 2.0, "magnetisation_T": 0.09, "site_moments_μB": {"V": 1.74}, "list_of_orders": [{"order": "spins opposed in half of the V–V pairs at 7.15 Å", "energy_meV_per_magnetic_atom": -0.3}, {"order": "spins opposed in 2/3 of the V–V pairs at 7.15 Å", "energy_meV_per_magnetic_atom": -0.2}, {"order": "parallel spins", "energy_meV_per_magnetic_atom": 0}, {"order": "no moments", "energy_meV_per_magnetic_atom": 2009}]}, "ground_state": {"method": "r²SCAN+U+rVV10", "program": "dft", "energy_above_hull_meV_per_atom": 0}, "notes_on_the_results": {"notes": ["By their coarse meshes of k-points, the list's energies can be several meV off.", "The magnetic order is undecided, since the lowest states are too close to rank with confidence. One of them has opposed spins and no net moment, and the values are for another. The spins lie 7.1 Å or more apart and hardly couple, so they would be paramagnetic at all but the lowest temperatures.", "No state is clearly lower than this one, of those found from four collinear starts. The list's distances and energies, per V, are from rougher runs with fewer k-points, on the structure relaxed from parallel spins. With the full k-points, and relaxed only where that promised a gain, the best other state lies 0.3 meV per V lower. That is so slight that parallel spins are shown by convention. The gap depends on the order: in r²SCAN+U+rVV10 and on the same k-points, another state, with opposed spins and no net moment, has a gap that is 0.14 eV wider. In the list, the state at +2009 is a metal.", "The electrons with a U may settle in several states, and this is the lowest that a search found in this cell. The orbitals with a U have less symmetry than the starting structure, and the atoms were free to follow. A run that starts from free atoms' orbitals, with high parallel spins, ends instead in a metal. That lies 46 meV per atom above the lowest state that a search of the orbitals finds, with both on a starting guess that a learned potential had relaxed and DFT hadn't."]}}